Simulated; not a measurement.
{"material": "amorphous Si₃N₄", "defect": "Sb in place of Si", "method": "These results are calculated by density functional theory, in the hybrid HSE06 unless a key names another functional. The film is modelled by 6 periodic cells, with no surface, which were chosen from 32 for a low energy, a wide gap and few dangling bonds. First learned NEP potentials quenched them from the melt at about 20 K/ps and a chosen density, with springs against gas molecules, and the learned PET-MAD-S 1.6 annealed those. r²SCAN then aged each by keeping whichever of over 100 local disturbances lowered it, and r²SCAN+rVV10 relaxed it to zero stress. Plain r²SCAN then relaxed its atoms once more. Each site is a random Si atom of a cell. The film only relaxes about the defect, and isn't melted or annealed with it, so an impurity that was there during growth may be bonded otherwise. Our plane-wave PAW DFT code relaxed each charge at fixed volume and spin, first in r²SCAN (500 eV) from distorted starts and from the neighbouring charges' structures, and then in HSE06 (450 eV) from the best of those, at Γ. Spin–orbit coupling and zero-point motion are left out. Charged cells have Kumagai and Oba's correction, and vertical levels that of Gake et al., both in our own code, with the film's dielectric constants from perturbation theory in r²SCAN, at Γ in one to three of its cells.", "known_error": "In our tests, mostly on vacancies, H and main-group guests in oxides and nitrides, a site's thermodynamic level in HSE06 moved by 0.05 eV in VASP at the same structures (root mean square), by 0.2 in a cell four times as large, and by 0.2 with 60% more starts, which moved a mean of six sites by 0.1. Most hardly moved, and a few by 1 eV or more. Those starts moved HSE06's vertical levels by 0.4 eV, and formation energies in both HSE06 and r²SCAN by 0.2, apart from two sites in Si₃N₄. Where we compared them, HSE06's gaps of such cells lay from about 1.5 eV under measured ones (SiO₂ and AlN) to about 1 over (Nb₂O₅), so whether a level near an edge is in a real film's gap isn't settled.", "check_against_measurements": "We found no measured level of an identified defect in an amorphous nitride. In HSE06, eleven vertical levels in amorphous oxides were 0.9 eV from measured absorption, photoemission and detrapping energies (root mean square), which misses our bar of 0.6, though an absorption also has the attraction that these leave out. The error in a change was 1.2 eV, against 2.1 for predicting none. HSE06's thermodynamic levels in two silicate glasses failed against redox potentials in melts: under 80% of pairs were in order, and changes were worse than predicting none. A melt compensates each charge and these cells don't, and the errors follow the defect's charge, by about 1 eV for each unit.", "definitions": "A level is the Fermi level at which two relaxed charges are equal in energy, whatever barrier lies between them. A vertical level keeps the atoms of its first charge, and has no attraction between electron and hole. Each method's edges are its own highest filled and lowest empty levels of the same cell with nothing added. They can be tail states, and they and the film's own traps can lie on the miscoordinated atoms that a fast quench leaves. U is the level at which a charge gains an electron less that at which it loses one. It is given only at sites where every carrier is on or beside the defect, and the spin on the Sb changes in both steps with no bond between anions made or broken, so its mean needn't be the difference of the mean levels. A carrier counts as spread if under about half of it lies in a sphere of 15 atoms' volume. So small a cell can't hold a shallow, hydrogen-like state. A state with no unpaired electron is spin-restricted. Each method has its own state of each charge, which is the lowest that it found, except that one with a spread carrier has to be 0.7 eV lower to count, and one with a carrier trapped elsewhere 0.5 eV. Charges that weren't tried can be lower, as the film itself can trap further carriers. A bond is any contact within 0.45 Å of the covalent radii's sum that no third atom bridges at over 80°. Formation energies have the Fermi level at the method's own valence edge, and exchange atoms with rhombohedral Sb and Si. They leave out what the glass itself gained, where undoing the defect shows a gain. If the Sb held all the change, its formal valence would be the charge plus 4. An atom's spin or share is that in its Voronoi cell.", "charges_tried": ["+1", "0", "−1"], "site": "4 of 6", "place_angstrom": [1.56, 9.36, 1.39], "bonds_of_the_Si_that_was_there_in_r2scan": "N at 1.71, N at 1.72, N at 1.75, N at 1.77 Å", "the_host_cells_atoms_by_number_of_bonds_in_r2scan": {"N": {"2": 3, "3": 56, "4": 5}, "Si": {"4": 46, "5": 2}}, "structure_before_relaxing_made_from_the_r2scan_host": {"lattice_angstrom": [[10.895, -0.11, -0.23], [-0.111, 10.593, 0.037], [-0.231, 0.037, 10.568]], "positions_angstrom": {"N1": [8.18, 4.23, 0.93], "N2": [6.52, 0.1, 9.46], "N3": [7.82, 9.2, 4.79], "N4": [3.16, 2.53, 0.58], "N5": [0.16, 4.86, 8.09], "N6": [5.73, 0.32, 6.84], "N7": [5.23, 3.56, 2.25], "N8": [5.9, 0.13, 4.06], "N9": [1.57, 10.33, 7.78], "N10": [7.11, 6.58, 0.59], "N11": [5.29, 4.15, 7.15], "N12": [2.09, 9.65, 10.44], "N13": [7.27, 9.54, 2.02], "N14": [4.32, 7.58, 6.56], "N15": [3.23, 3.65, 5.17], "N16": [2.48, 4.24, 2.72], "N17": [7.47, 2.34, 8.16], "N18": [1.25, 0.19, 2.22], "N19": [9.86, 2.35, 6.88], "N20": [9.54, 6.27, 9.98], "N21": [8.59, 1.46, 0.4], "N22": [4.88, 6.47, 9.06], "N23": [1.02, 7.09, 6.51], "N24": [9.58, 3.28, 4.01], "N25": [4.81, 5.26, 4.49], "N26": [6.9, 1.74, 2.34], "N27": [1.92, 1.7, 6.45], "N28": [6.91, 8.38, 7.76], "N29": [8.71, 10.39, 7.96], "N30": [4.51, 9.2, 8.72], "N31": [4.66, 8.19, 0.63], "N32": [4.71, 6.1, 1.79], "N33": [8.92, 7.16, 2.11], "N34": [7.29, 5.13, 8.63], "N35": [2.18, 9.92, 4.8], "N36": [9.76, 3.53, 9.56], "N37": [10.87, 2.75, 1.55], "N38": [7.17, 5.26, 3.31], "N39": [8.37, 8.78, 10.25], "N40": [5.85, 2.62, 10.38], "N41": [7.79, 4.11, 5.99], "N42": [1.22, 1.8, 4.05], "N43": [1.27, 2.48, 8.97], "N44": [5.33, 8.03, 3.6], "N45": [9.33, 7.93, 6.5], "N46": [3.6, 4.05, 9.38], "N47": [-0.28, 8.82, 8.97], "N48": [2.66, 8.55, 2.48], "N49": [1.31, 4.8, 0.21], "N50": [10.42, 10.21, 5.78], "N51": [2.99, 6.85, 4.39], "N52": [9.47, 0.51, 3.03], "N53": [5.72, 2.46, 4.88], "N54": [2.82, 5.52, 7.28], "N55": [0.02, 5.5, 2.73], "N56": [2.38, 7.81, 8.79], "N57": [3.78, 1.49, 3.0], "N58": [8.13, 1.24, 5.53], "N59": [3.88, 1.31, 8.79], "N60": [9.49, 5.95, 4.81], "N61": [0.95, 4.51, 5.32], "N62": [0.29, 7.95, 4.06], "N63": [0.25, 8.2, 1.18], "N64": [6.75, 6.78, 5.57], "Si65": [7.53, 9.54, 8.91], "Si66": [2.08, 3.61, 10.06], "Si67": [6.29, 0.96, 5.51], "Si68": [5.5, 5.11, 2.94], "Si69": [5.27, 7.87, 7.98], "Si70": [10.62, 7.15, 2.35], "Si71": [8.03, 5.71, 1.96], "Si72": [4.94, 7.01, 5.02], "Si73": [5.34, 6.65, 0.23], "Si74": [1.35, 0.1, 6.06], "Si75": [7.65, 8.09, 6.18], "Si76": [7.79, 5.53, 4.99], "Si77": [4.2, 5.05, 8.19], "Si78": [5.13, 0.16, 8.33], "Si79": [10.46, 7.28, 5.35], "Si80": [6.63, 3.06, 1.33], "Si81": [-0.21, 3.17, 8.38], "Si82": [4.85, 3.74, 5.55], "Si83": [8.1, 0.59, 1.91], "Si84": [1.75, 2.88, 5.28], "Si85": [2.38, 0.58, 3.5], "Si86": [2.02, 8.28, 4.08], "Si87": [7.11, 1.65, 9.69], "Si88": [3.44, 8.7, 9.91], "Si89": [10.62, 5.05, 9.49], "Si90": [6.99, 3.97, 7.55], "Si91": [8.9, 2.9, 5.45], "Si92": [9.89, 9.35, 7.28], "Si93": [9.53, 2.9, 0.5], "Si94": [7.93, 5.56, 10.0], "Si95": [7.91, 8.21, 1.15], "Si96": [9.12, -0.08, 4.68], "Si97": [0.98, 4.37, 1.87], "Si98": [1.35, 9.15, 8.96], "Si99": [4.19, 7.75, 2.26], "Si100": [2.68, 7.22, 7.19], "Si101": [3.54, 2.98, 2.14], "Si102": [11.0, 1.32, 2.58], "Si103": [2.93, 5.1, 4.26], "Si104": [5.48, 1.63, 3.37], "Si105": [6.51, 9.3, 3.63], "Si106": [1.18, 5.39, 6.84], "Si107": [2.27, 1.35, 8.1], "Si108": [10.42, 4.69, 4.07], "Si109": [8.53, 1.32, 7.27], "Si110": [9.9, 7.98, 10.1], "Si111": [4.21, 2.55, 9.93], "Sb112": [1.56, 9.36, 1.39]}}, "gap_in_hse06_ev": 4.14, "gap_in_r2scan_ev": 3.26, "levels": [{"charges": "+1/0", "above_valence_edge_in_hse06_ev": 2.79, "below_conduction_edge_in_hse06_ev": 1.35, "above_valence_edge_in_r2scan_ev": 2.03}, {"charges": "0/−1", "above_valence_edge_in_hse06_ev": 1.76, "below_conduction_edge_in_hse06_ev": 2.38, "above_valence_edge_in_r2scan_ev": 1.09}, {"charges": "+1/−1", "above_valence_edge_in_hse06_ev": 2.28, "below_conduction_edge_in_hse06_ev": 1.86, "above_valence_edge_in_r2scan_ev": 1.56}], "vertical_levels": [{"from_charge": "0", "to_charge": "+1", "above_valence_edge_in_hse06_ev": 1.04, "below_conduction_edge_in_hse06_ev": 3.1}, {"from_charge": "0", "to_charge": "−1", "above_valence_edge_in_hse06_ev": 3.88, "below_conduction_edge_in_hse06_ev": 0.26}], "u_by_charge_in_hse06_ev": {"0": -1.03}, "states_in_hse06": [{"charge": "+1", "unpaired_electrons": 0, "lowest_of_the_charges_tried_at_fermi_levels": "below 2.28 eV", "formation_energy_in_r2scan_ev": 4.3, "correction_included_in_hse06_ev": 0.34, "bonds_of_the_added_Sb": "N at 1.86, N at 1.91, N at 1.96, N at 1.98 Å", "unpaired_electrons_tried_in_either_method": [0], "starts": {"HSE06": 1, "r²SCAN": 7}, "largest_force_ev_per_angstrom": 0.033, "relaxed_positions_of_atoms_that_moved_over_0.15_angstrom": {"N12": [2.2, 9.72, 10.22], "N18": [1.2, 0.44, 2.19], "N37": [10.78, 2.88, 1.63], "N42": [1.11, 1.9, 4.17], "N48": [2.73, 8.43, 2.54], "N52": [9.38, 0.62, 3.13], "N63": [0.19, 8.06, 1.14], "Si85": [2.23, 0.72, 3.49], "Si102": [10.53, 1.96, 3.08]}}, {"charge": "0", "unpaired_electrons": 1, "carriers": "on or beside the defect", "formation_energy_in_r2scan_ev": 6.34, "bonds_of_the_added_Sb": "N at 1.94, N at 1.97, N at 2.06, N at 2.10 Å", "atoms_with_most_spin": [{"atom": "Sb112", "spin": 0.41}, {"atom": "N63", "spin": 0.18, "from_the_added_atom_angstrom": 2.1, "bonds": "Si at 1.73, Si at 1.73, Sb at 2.06 Å"}, {"atom": "N18", "spin": 0.17, "from_the_added_atom_angstrom": 1.9, "bonds": "Si at 1.70, Si at 1.81, Sb at 1.94 Å"}, {"atom": "N12", "spin": 0.1, "from_the_added_atom_angstrom": 2.0, "bonds": "Si at 1.71, Si at 1.73, Sb at 1.97 Å"}], "other_minima": [{"uncorrected_energy_over_this_in_hse06_ev": -0.39, "unpaired_electrons": 1, "carriers": "some trapped elsewhere in the film"}], "unpaired_electrons_tried_in_either_method": [1], "starts": {"HSE06": 2, "r²SCAN": 13}, "largest_force_ev_per_angstrom": 0.035, "relaxed_positions_of_atoms_that_moved_over_0.15_angstrom": {"N12": [2.23, 9.79, 10.22], "N18": [1.19, 0.55, 2.39], "N42": [1.17, 1.87, 4.27], "N63": [0.23, 7.87, 1.12], "Si84": [1.77, 2.96, 5.42], "Si85": [2.35, 0.72, 3.61], "Si102": [10.86, 1.58, 2.83], "Sb112": [1.27, 9.64, 1.21]}}, {"charge": "−1", "unpaired_electrons": 0, "carriers": "on or beside the defect", "lowest_of_the_charges_tried_at_fermi_levels": "above 2.28 eV", "formation_energy_in_r2scan_ev": 7.43, "correction_included_in_hse06_ev": 0.02, "bonds_of_the_added_Sb": "N at 1.92, N at 2.02, N at 2.15 Å", "unpaired_electrons_tried_in_either_method": [0, 2], "starts": {"HSE06": 1, "r²SCAN": 21}, "largest_force_ev_per_angstrom": 0.031, "relaxed_positions_of_atoms_that_moved_over_0.15_angstrom": {"N12": [2.09, 9.75, 10.25], "N18": [1.12, 0.48, 2.37], "N42": [1.2, 1.82, 4.25], "Si102": [10.87, 1.58, 2.84], "Sb112": [0.66, 10.23, 0.72]}}]}